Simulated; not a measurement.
{"formula": "C13H10Cl2O3", "space_group": "P-1", "property": "band gap", "method": {"name": "HSE06, without phonons or spin–orbit coupling, but for the values that name the coupling", "program": "dft", "known_error": ""}, "notes": ["HSE06's band edges were sought on its k-mesh, at points where the ground state's bands lie at or near their edges, and where its own levels pointed to a narrower gap. So a place that symmetry doesn't fix is usually taken from those bands, and is only rough.", "Coordinates of k are in the reciprocal axes of the conventional cell."], "structure": {"cell": {"a": 7.818, "b": 8.374, "c": 9.667, "alpha": 82.06, "beta": 71.33, "gamma": 78.66}, "sites": [["C", "2i", 0.032, 0.225, 0.3858], ["C", "2i", 0.1155, 0.304, 0.0501], ["C", "2i", 0.1133, 0.6615, 0.5075], ["C", "2i", 0.187, 0.312, 0.2921], ["C", "2i", 0.2073, 0.3422, 0.1383], ["C", "2i", 0.1979, 0.3694, 0.9072], ["C", "2i", 0.2517, 0.8436, 0.2822], ["C", "2i", 0.2616, 0.7558, 0.4135], ["C", "2i", 0.3352, 0.4427, 0.9161], ["C", "2i", 0.3791, 0.9422, 0.202], ["C", "2i", 0.4098, 0.7659, 0.4609], ["C", "2i", 0.4605, 0.1366, 0.6163], ["C", "2i", 0.4796, 0.047, 0.744], ["H", "2i", 0.0019, 0.2375, 0.0849], ["H", "2i", 0.0332, 0.8234, 0.6802], ["H", "2i", 0.0483, 0.6199, 0.4373], ["H", "2i", 0.0894, 0.1225, 0.4496], ["H", "2i", 0.1602, 0.3688, 0.8095], ["H", "2i", 0.2416, 0.4429, 0.5222], ["H", "2i", 0.3477, 0.129, 0.5768], ["H", "2i", 0.3654, 0.0105, 0.1018], ["H", "2i", 0.4353, 0.5076, 0.8365], ["H", "2i", 0.4217, 0.6966, 0.5617], ["O", "2i", 0.1823, 0.5267, 0.591], ["O", "2i", 0.2912, 0.3561, 0.3469], ["O", "2i", 0.343, 0.4272, 0.0546], ["Cl", "2i", 0.0694, 0.8395, 0.2169], ["Cl", "2i", 0.3255, 0.9177, 0.8405]], "relaxed_in": "r²SCAN+rVV10", "starting_structure": "a measured one from the Crystallography Open Database"}, "values": {"band_gap_eV": 3.84, "gap_type": "indirect, but nearly direct", "valence_top_at": "zone-boundary point k = (0.5, 0.5, 0)", "conduction_bottom_at": "near k = (0.42, −0.2, 0.2)", "least_direct_gap_eV": 3.85, "least_direct_gap_at": "zone-boundary point k = (0.5, 0.5, 0)", "band_gap_with_spin_orbit_eV": 3.84}, "ground_state": {"method": "r²SCAN+rVV10", "program": "dft", "energy_above_hull_meV_per_atom": 273, "band_gap_eV": 3.06, "magnetic_order": "none"}, "notes_on_the_results": {"notes": ["At their nearest, the two edges' k-points lie 0.29 Å⁻¹ apart.", "Spin–orbit coupling doesn't change the gap in r²SCAN on this structure, and so is taken not to change HSE06's.", "The remaining notes are on the crystal's structure and ground state.", "Its volume ends 8% smaller than in the measured structure from which it began. The calculation leaves out thermal and zero-point expansion."]}, "run_times": {"this_property": ["HSE06 single point with band energies (56 atoms, 12 k-points, bands at 7 k-points): 21 s on 16 vCPUs (AMD EPYC).", "r²SCAN single point, 2 runs (56 atoms): 4 s (18 k-points) and 12 s (80 k-points) on 16 vCPUs (AMD EPYC).", "r²SCAN single point with band energies, 3 runs (56 atoms, 18 k-points): from 6 s (bands at 15 k-points) to 17 s (bands at 80 k-points) on 16 vCPUs (AMD EPYC), summing to 30 s.", "r²SCAN+SOC single point with band energies (56 atoms, 18 k-points, with a search for the band edges over many further k-points): 46 s on 16 vCPUs (Intel Xeon).", "Together these used 30 vCPU-minutes.", "Of these, the runs added for a study of the band edges with spin–orbit coupling (methods run: r²SCAN, r²SCAN+SOC) used 25 vCPU-minutes.", "A calculation may also rest on runs that weren't added for it."]}}